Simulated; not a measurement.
{"formula": "HfCr4Al", "space_group": "F-43m", "property": "magnetocrystalline anisotropy and orbital moments", "method": {"name": "r²SCAN with spin–orbit coupling, in the projected form, by second variation, summed by tetrahedra, without the spins' canting", "program": "dft", "known_error": "On 20 ferromagnetic metals in our tests, given their measured structures and orders, it had the measured easy direction for 16 and the anisotropy constant within a factor of two for 10, but another order can reverse its sign. r²SCAN has no unique form for spins that can tilt. On 60 random magnets with small cells, in the DFT code but with smearing, older PAW data and coarser k-meshes, the spin–orbit part in its multicollinear form, which we trust less, differed from the projected form's by a median of 21%, and had the other sign for 6."}, "notes": ["With so heavy an element, second variation can be a third off a self-consistent result.", "The anisotropy is for 0 K, and includes the dipolar energy. We haven't tested the orbital moments against measurements.", "The remaining notes are on the crystal's structure and ground state.", "r²SCAN puts the magnetic metals Cr, Fe and Co too low in energy beside many of their compounds, so one that has been made can seem unstable, most of all where that element is among its competing phases.", "r²SCAN can give a metal moments that are too large, or that the real one lacks, and can choose the wrong order."], "caution": "The crystal's structure or ground state is in some doubt; see the notes after the results.", "values": {"anisotropy_constant_MJ_per_m3": 0.53, "anisotropy_energy_meV_per_magnetic_atom": 0.076, "easy_axis": "a", "hard_axis": "b", "direction_is_clear_of_the_k_point_error": true, "orbital_moments_μB": {"spins along a": {"Cr": -0.027}, "spins along c": {"Cr": -0.028}}}, "structure": {"cell": {"a": 7.158}, "sites": [["Hf", "4a", 0, 0, 0], ["Cr", "16e", 0.6245, 0.6245, 0.6245], ["Al", "4c", 0.25, 0.25, 0.25]], "relaxed_in": "r²SCAN", "starting_structure": "a calculated one from the Alexandria database"}, "ground_state": {"method": "r²SCAN", "program": "dft", "energy_above_hull_meV_per_atom": 289, "magnetic_order": "antiferromagnetic"}, "notes_on_the_results": {"notes": ["In the calculated order, spins are opposed in 2/3 of the Cr–Cr pairs at 2.52 Å and in 2/3 at 2.54 Å. The real crystal's pattern can be another.", "Spin–orbit coupling is added to the collinear state by second variation. In r²SCAN the spin moments within atomic spheres are Cr ±2.47 μB.", "The easiest direction is a. Spins along c cost 0.076 meV per magnetic atom more, and along b, the hardest, 0.122. The barrier between the first two is K = 0.53 MJ/m³, to within about 0.05 from the k-points and how they are summed. The order has less symmetry than the crystal, and this is for the domain whose spins are reversed by the shortest step along [011] and kept by that along [110].", "In meV per magnetic atom, the energy along c less that along a is made of +0.106 from spin–orbit coupling in second variation with smearing, −0.004 from removing the smearing and −0.026 from the dipolar fields between the atoms (without a sample's shape). Half the change in each element's spin–orbit energy is Hf +0.070, Cr +0.040, Al +0.000. That splits what two elements cause together equally between them, and would add up to the first part if second order were exact.", "Orbital moments are means over a site's atoms, projected on orthogonalised (Löwdin) atomic orbitals, in second variation, and positive where parallel to the atom's spin.", "The dipolar part is summed over the spin density of the run without spin–orbit coupling. It leaves out each atom's field on itself, taking an atom to be all the points that lie nearest to it. With touching spheres as the atoms, it would be −0.027 meV per magnetic atom, in place of −0.026.", "In its projected form, r²SCAN sees the spin density only along the direction that is being tested, so a tilt of the spins away from that direction has no exchange field. Symmetry lets the spins cant when they lie along some of these directions. The projected form leaves out the energy of that canting, which can exceed the whole anisotropy, and reverse its sign.", "The finest k-mesh has 1,728 points. The directions' energies are summed on it by tetrahedra, which have no smearing but converge more slowly with the k-mesh. The density, the spin and orbital moments and the elements' shares have a Gaussian smearing of 0.1 eV. The PAW data and the cutoff, of 528 eV, are the defaults of the DFT code.", "The remaining notes are on the crystal's structure and ground state.", "In its magnetic order, a distortion strains the crystal by up to 2.1% and shifts atoms by up to 0.09 Å, which is averaged out in the structure that is given."]}, "run_times": {"this_property": ["r²SCAN single point (12 atoms, 216 k-points, spin-polarised): 2.0 min on 4 vCPUs (Intel Xeon).", "NumPy and SciPy, dipolar sum over the spin density: 10 s on 4 vCPUs (Intel Xeon).", "r²SCAN single point with force-theorem magnetic anisotropy, continued from the converged state (12 atoms, 216 k-points, 1,728-point k-mesh for the non-self-consistent bands, spin-polarised): 21 min on 4 vCPUs (Intel Xeon).", "Together these used 91 vCPU-minutes."]}}